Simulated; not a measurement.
{"material": "Li2AgPb", "space_group": "F-43m (216)", "method": "Plane-wave PAW DFT in our DFT code, on a perfect, fully ordered crystal, which may really be disordered, or stable only at another pressure or temperature. The main method, r²SCAN, relaxed it at 0 K within its space group, and searched its primitive cell for a lower electronic or magnetic state. Its Fermi surface is in r²SCAN, PBEsol, LAK (the meta-GGA of Lebeda, Aschebrock and Kümmel), HSE06 and r²SCAN with spin–orbit coupling, all from that structure and any moments, with no further search. Spin–orbit coupling is left out unless it's named. The interpolated bands were cut into sheets at a row of energies, for a thermal mean at 295 K, and Chambers's formula was summed over the electrons' semiclassical orbits on them, without magnetic breakdown. Except in any section on phonons, the scattering isn't calculated. Every state is assumed to have either the same mean free path λ or the same relaxation time, whose size then cancels from the weak-field Hall coefficient.", "definitions": "The Hall tensor R is that of E = (R B) × J, and is negative for electrons. Its mean is a third of its trace. The Hall density is 1/|eR|, from that mean, and counts the carriers only for a single round pocket. ρλ is the resistivity times an equal path, and its mean is that of the mean conductivity. The Hall mobility is the size of the mean R over the mean resistivity, so in an anisotropic metal it mixes directions. It's left out where the anisotropy is extreme, or puts it above the mobility for every choice of axes. The ballistic conductance is per area of the named plane. x lies along a, y in the plane of a and b, and z at right angles to both.", "tests": "Our tests, as shares of a Hall tensor's largest component (or of 0.5e-10 m³/C, if that is more), for assumed scattering: in the main method, finer meshes and sheets moved about 4,000 metals' tensors at 0 K by a median 0.3%, about one in 100 by over 10%, and the worst by 56%. Our own sum over the triangles stands in for the orbits where the usual sheets failed, where ρλ differs over tenfold between directions, or where the tensors at 0 and 295 K lie very far apart. In PBEsol, VASP with BoltzTraP2 repeated 131 cells of up to 8 atoms within a median 2.5% for equal paths and 5% for equal times, though a tenth were over about 20% off, and the worst 73%. The finer settings moved the mean transverse magnetoresistance at 100 T nm by a median 0.3% of itself and up to 20%, where it's over 0.001%. HSE06's k-mesh is twice as coarse as the others', and neither it nor the phonons' meshes were tested.", "lab_check": "Our Hall coefficients missed their lab check, which was fixed beforehand for equal paths. In 15 nonmagnetic compounds at room temperature, two of them silicides and none an aluminide, the main method's differed from the measured ones by a median 59%, with one sign wrong, and 5 of 14 elements' signs were wrong too. For equal times the compounds' differed by 57%, with no sign wrong. With the phonons' own scattering they differed by 39%, with no sign wrong, in the 14 that gave a value. Most of the measurements are of films or were read off figures, and three doubtful ones were left out. Other studies of three of our worst misses, which we looked for only afterwards, differ from those used by up to tenfold and lie nearer to ours, so these figures may overstate our errors up to twofold.", "series": ["Crystals in F-43m with 1 Ag, 1+1 Li and 1 X in the primitive cell: Hall coefficients"], "with_the_phonons'_scattering": {"method": "The linearised Boltzmann equation was solved at 295 K, at each functional's own 0 K lattice and without spin–orbit coupling, with harmonic phonons and their couplings from density-functional perturbation theory. It leaves out thermal expansion, anharmonicity, defects and all other scattering. The mean free path is ρλ over the resistivity, averaged over three axes.", "by_method": {"r²SCAN": {"Hall_coefficient_1e-10_m3_C": 2.5, "resistivity_uohm_cm": 12.3, "mean_free_path_nm": 10.4, "Hall_mobility_cm2_V_s": 20.0, "cell_lengths_A": [6.692, 6.692, 6.692]}, "PBEsol": {"Hall_coefficient_1e-10_m3_C": 2.38, "resistivity_uohm_cm": 11.7, "mean_free_path_nm": 10.8, "Hall_mobility_cm2_V_s": 20.0, "cell_lengths_A": [6.635, 6.635, 6.635]}, "RPBE": {"Hall_coefficient_1e-10_m3_C": 2.57, "resistivity_uohm_cm": 17.3, "mean_free_path_nm": 8.01, "Hall_mobility_cm2_V_s": 15.0, "cell_lengths_A": [6.866, 6.866, 6.866]}}, "the_resistivity's_lab_check": "This method missed its lab check. At room temperature the main method differed from the measured phonon-limited resistivities of 10 compounds by a factor of 1.6 on average (7 too low). Studies of one compound can differ by 70%. It differed from 16 less certain values, most of which include defects' resistance, by a factor of 1.9 on average (15 too low)."}, "Hall_coefficient_at_295_K_for_assumed_scattering_1e-10_m3_C": {"r²SCAN": {"equal_mean_free_paths": 2.38, "equal_relaxation_times": 2.44}, "PBEsol": {"equal_mean_free_paths": 2.34, "equal_relaxation_times": 2.5}, "LAK": {"equal_mean_free_paths": 2.39, "equal_relaxation_times": 2.37}, "HSE06": {"equal_mean_free_paths": 2.38, "equal_relaxation_times": 2.4}, "r²SCAN with spin–orbit coupling": {"equal_mean_free_paths": 3.03, "equal_relaxation_times": 2.21}}, "its_mean_for_equal_paths": {"sign": "All 5 methods with a value have it positive, though they share that assumption.", "range_across_methods_1e-10_m3_C": 0.69, "as_percent_of_their_mean_size": 28.0}, "from_that_mean": {"r²SCAN": {"sign": "as of holes", "Hall_density_1e22_per_cm3": 2.63, "Hall_density_per_atom": 0.492, "Hall_mobility_for_each_nm_of_path_cm2_V_s": 1.85}, "PBEsol": {"sign": "as of holes", "Hall_density_1e22_per_cm3": 2.67, "Hall_density_per_atom": 0.5, "Hall_mobility_for_each_nm_of_path_cm2_V_s": 1.81}, "LAK": {"sign": "as of holes", "Hall_density_1e22_per_cm3": 2.61, "Hall_density_per_atom": 0.49, "Hall_mobility_for_each_nm_of_path_cm2_V_s": 1.86}, "HSE06": {"sign": "as of holes", "Hall_density_1e22_per_cm3": 2.62, "Hall_density_per_atom": 0.491, "Hall_mobility_for_each_nm_of_path_cm2_V_s": 1.85}, "r²SCAN with spin–orbit coupling": {"sign": "as of holes", "Hall_density_1e22_per_cm3": 2.06, "Hall_density_per_atom": 0.386, "Hall_mobility_for_each_nm_of_path_cm2_V_s": 2.1}}, "by_band_in_r²SCAN_for_equal_paths": {"about": "The bands near the Fermi level, upwards in energy, but for those with next to no part. Two that a screw axis sticks together on a face of the zone count as one.", "bands": [{"percent_of_the_conductivity": 5.4, "part_of_the_mean_Hall_coefficient_1e-10_m3_C": 0.48}, {"percent_of_the_conductivity": 38.8, "part_of_the_mean_Hall_coefficient_1e-10_m3_C": 1.55}, {"percent_of_the_conductivity": 55.7, "part_of_the_mean_Hall_coefficient_1e-10_m3_C": 0.347}]}, "magnetoresistance": {"about": "The rise of the resistivity in a field, in % and to no finer than 0.001, for equal paths. It depends only on the field times the path. A mean is over fields and currents along x, y and z. These values have no lab check.", "transverse_mean": {"r²SCAN": {"100 T nm": 0.78, "1000 T nm": 24.0}, "PBEsol": {"100 T nm": 0.81, "1000 T nm": 24.0}, "LAK": {"100 T nm": 0.75, "1000 T nm": 24.0}, "HSE06": {"100 T nm": 0.77, "1000 T nm": 24.0}, "r²SCAN with spin–orbit coupling": {"100 T nm": 0.42, "1000 T nm": 21.0}}, "longitudinal_mean": {"r²SCAN": {"100 T nm": 0.86, "1000 T nm": 19.0}, "PBEsol": {"100 T nm": 0.92, "1000 T nm": 20.0}, "LAK": {"100 T nm": 0.8, "1000 T nm": 19.0}, "HSE06": {"100 T nm": 0.83, "1000 T nm": 19.0}, "r²SCAN with spin–orbit coupling": {"100 T nm": 0.4, "1000 T nm": 16.0}}}, "Fermi_surface": {"r²SCAN": {"rho_lambda_1e-16_ohm_m2": 12.9, "mean_speed_1e5_m_s": 10.7, "ballistic_conductance_1e15_S_m2": {"(001)": 0.584, "(110)": 0.578, "(111)": 0.586}}, "PBEsol": {"rho_lambda_1e-16_ohm_m2": 12.9, "mean_speed_1e5_m_s": 10.3, "ballistic_conductance_1e15_S_m2": {"(001)": 0.582, "(110)": 0.576, "(111)": 0.583}}, "LAK": {"rho_lambda_1e-16_ohm_m2": 12.8, "mean_speed_1e5_m_s": 10.9, "ballistic_conductance_1e15_S_m2": {"(001)": 0.584, "(110)": 0.58, "(111)": 0.588}}, "HSE06": {"rho_lambda_1e-16_ohm_m2": 12.8, "mean_speed_1e5_m_s": 11.7, "ballistic_conductance_1e15_S_m2": {"(001)": 0.585, "(110)": 0.58, "(111)": 0.588}}, "r²SCAN with spin–orbit coupling": {"rho_lambda_1e-16_ohm_m2": 14.4, "mean_speed_1e5_m_s": 9.35, "ballistic_conductance_1e15_S_m2": {"(001)": 0.505, "(110)": 0.52, "(111)": 0.538}}}, "at_0_K": {"Hall_coefficient_1e-10_m3_C": {"r²SCAN": {"equal_mean_free_paths": 2.37, "equal_relaxation_times": 2.44}}, "largest_change_of_a_component_with_finer_meshes_and_sheets_in_r²SCAN": {"equal_mean_free_paths": {"1e-10_m3_C": 0.003, "percent_of_the_largest_component": 0.1}, "equal_relaxation_times": {"1e-10_m3_C": 0.002, "percent_of_the_largest_component": 0.1}}}, "copper_calculated_likewise": {"Hall_coefficient_at_295_K_1e-10_m3_C": {"with_the_phonons'_scattering": {"r²SCAN": -0.399, "PBEsol": -0.389, "RPBE": -0.477}, "equal_mean_free_paths": {"r²SCAN": -0.357, "PBEsol": -0.358, "LAK": -0.35, "HSE06": -0.375}, "equal_relaxation_times": {"r²SCAN": -0.452, "PBEsol": -0.453, "LAK": -0.444, "HSE06": -0.472}}, "transverse_magnetoresistance_at_100_T_nm_percent": {"r²SCAN": 0.027, "PBEsol": 0.027, "LAK": 0.027, "HSE06": 0.028}}, "structure_in_r²SCAN": {"conventional_cell": {"lengths_A": [6.6918, 6.6918, 6.6918], "angles_deg": [90.0, 90.0, 90.0]}, "primitive_vectors_A": [[0.0, 3.3459, 3.3459], [3.3459, 0.0, 3.3459], [3.3459, 3.3459, 0.0]], "fractional_sites": [["Li", 0.0, 0.0, 0.0], ["Li", 0.25, 0.25, 0.25], ["Ag", 0.5, 0.5, 0.5], ["Pb", 0.75, 0.75, 0.75]]}, "run_times": ["r²SCAN relaxation of the crystal, with a search for lower electronic states, in our DFT code (4 atoms): 22 s on 32 vCPUs (AMD EPYC).", "r²SCAN Fermi sheets at 295 K, with their orbits in a magnetic field, in our DFT code (4 atoms): 248 s on 16 vCPUs (AMD EPYC 9755).", "r²SCAN Fermi sheets at 0 K, with their orbits in a magnetic field, in our DFT code, 2 runs (4 atoms): 30 to 46 s each on 16 vCPUs (Intel Xeon).", "PBEsol Fermi sheets at 295 K, with their orbits in a magnetic field, in our DFT code (4 atoms): 91 s on 16 vCPUs (AMD EPYC 9755).", "LAK Fermi sheets at 295 K, with their orbits in a magnetic field, in our DFT code (4 atoms): 126 s on 16 vCPUs (AMD EPYC 9755).", "HSE06 Fermi sheets at 295 K, with their orbits in a magnetic field, in our DFT code (4 atoms): 79 s on 16 vCPUs (AMD EPYC 9755).", "r²SCAN with spin–orbit coupling Fermi sheets at 295 K, with their orbits in a magnetic field, in our DFT code (4 atoms): 106 s on 16 vCPUs (Intel Xeon).", "r²SCAN phonons and their Hall coefficient, in our DFT code (4 atoms): 462 s on 32 vCPUs (AMD EPYC 9755).", "PBEsol relaxation of the crystal, with a search for lower electronic states, in our DFT code (4 atoms): 18 s on 32 vCPUs (Intel Xeon).", "PBEsol phonons and their Hall coefficient, in our DFT code (4 atoms): 802 s on 32 vCPUs (Intel Xeon).", "RPBE relaxation of the crystal, with a search for lower electronic states, in our DFT code (4 atoms): 21 s on 32 vCPUs (AMD EPYC).", "RPBE phonons and their Hall coefficient, in our DFT code (4 atoms): 456 s on 32 vCPUs (Intel Xeon)."]}